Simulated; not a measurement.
{"series": "Core levels after a step on hydroxylated monoclinic HfO₂(-111), with 2.3 terminal OH and 2.3 bridging OH per nm²: first HfL₄ binds at O–H and loses L as HL; then the grafted group loses L as HL to another O–H; and in this step the grafted group loses L as HL to another O–H", "what_changes": "the ligand L", "about": "These values are gathered from the members' own records, and the series may have further members that aren't given here. A pair of members is compared in the methods that have both. The methods disagree on it if two put it in opposite orders, each by more than any stated margin, and it's otherwise too close to tell if one is within that margin. Signs are counted likewise. A percentage is null where the mean size is within the margin. Agreement between methods doesn't show that they're right.", "quantities": [{"quantity": "Hf 4f7/2 binding energy from the clean face's vacuum level, in eV", "methods_and_checks": ["Plane-wave PAW DFT in VASP 6.6.1, as the difference of total energies with and without a core hole, corrected on a surface for the hole's periodic images. Each functional takes the same structure, which r²SCAN+rVV10 in our DFT code relaxed, mostly from a learned potential's proposal. Each element's binding energies are tied to one measured line, so the functionals' agreement on their size shows little, and it's their changes between members that test them. The runs have a frozen core, and on our test molecules r²SCAN's 2p shifts of Al, Si, P and S were on average 6 to 7% larger than all-electron PySCF's, by up to 0.6 eV, and some metals' were off by as large a share or more. A small shift whose initial- and final-state parts nearly cancel can be off by a larger one. A member with unlike atoms of an element gives the sort that its note names. Unless the quantity names an element, that atom can be of another element from one member to the next, as the one that binds comes first. Outside metals each face has its own zero, its vacuum level, so a change of binding energy between faces includes that of their potentials, and spectra wouldn't show it as it stands. Members can differ in their site and coverage, and their own records have the known errors."], "members": [{"member": "NEtMe", "note": "4f7/2 of Hf in C3H8HfN, bonded to N, and to 3 O of the surface; its sort is unchecked against measurements", "r²SCAN": 20.86, "HSE06": 20.87, "PBEsol": 20.55}, {"member": "NMe₂", "note": "4f7/2 of Hf in C2H6HfN, bonded to N, and to 4 O of the surface; its sort is unchecked against measurements", "r²SCAN": 20.22, "HSE06": 20.2, "PBEsol": 19.95}], "agreement": {"margin": 0.1, "all methods": {"on_each_member's_sign": {"agree": 2, "disagree": 0}, "on_each_pair's_order": {"agree": 1, "disagree": 0}}, "HSE06 against r²SCAN": {"on_each_member's_sign": {"agree": 2, "disagree": 0}, "on_each_pair's_order": {"agree": 1, "disagree": 0}, "mean_difference": -0.005, "mean_absolute_difference_as_percent_of_the_mean_size": 0.1, "mean_absolute_difference_in_changes_between_members_as_percent_of_their_mean_size": 4.7}, "PBEsol against r²SCAN": {"on_each_member's_sign": {"agree": 2, "disagree": 0}, "on_each_pair's_order": {"agree": 1, "disagree": 0}, "mean_difference": -0.29, "mean_absolute_difference_as_percent_of_the_mean_size": 1.4, "mean_absolute_difference_in_changes_between_members_as_percent_of_their_mean_size": 6.2}}}, {"quantity": "N 1s binding energy from the clean face's vacuum level, in eV", "methods_and_checks": ["Plane-wave PAW DFT in VASP 6.6.1, as the difference of total energies with and without a core hole, corrected on a surface for the hole's periodic images. Each functional takes the same structure, which r²SCAN+rVV10 in our DFT code relaxed, mostly from a learned potential's proposal. Each element's binding energies are tied to one measured line, so the functionals' agreement on their size shows little, and it's their changes between members that test them. The runs have a frozen core, and on our test molecules r²SCAN's 2p shifts of Al, Si, P and S were on average 6 to 7% larger than all-electron PySCF's, by up to 0.6 eV, and some metals' were off by as large a share or more. A small shift whose initial- and final-state parts nearly cancel can be off by a larger one. A member with unlike atoms of an element gives the sort that its note names. Unless the quantity names an element, that atom can be of another element from one member to the next, as the one that binds comes first. Outside metals each face has its own zero, its vacuum level, so a change of binding energy between faces includes that of their potentials, and spectra wouldn't show it as it stands. Members can differ in their site and coverage, and their own records have the known errors."], "members": [{"member": "NEtMe", "note": "1s of N in C3H8HfN, bonded to 2 C and Hf; its sort is unchecked against measurements", "r²SCAN": 402.84, "HSE06": 402.91, "PBEsol": 402.96}, {"member": "NMe₂", "note": "1s of N in C2H6HfN, bonded to 2 C and Hf; its sort is unchecked against measurements", "r²SCAN": 402.47, "HSE06": 402.53, "PBEsol": 402.62}], "agreement": {"margin": 0.1, "all methods": {"on_each_member's_sign": {"agree": 2, "disagree": 0}, "on_each_pair's_order": {"agree": 1, "disagree": 0}}, "HSE06 against r²SCAN": {"on_each_member's_sign": {"agree": 2, "disagree": 0}, "on_each_pair's_order": {"agree": 1, "disagree": 0}, "mean_difference": 0.065, "mean_absolute_difference_as_percent_of_the_mean_size": 0.0, "mean_absolute_difference_in_changes_between_members_as_percent_of_their_mean_size": 2.7}, "PBEsol against r²SCAN": {"on_each_member's_sign": {"agree": 2, "disagree": 0}, "on_each_pair's_order": {"agree": 1, "disagree": 0}, "mean_difference": 0.135, "mean_absolute_difference_as_percent_of_the_mean_size": 0.0, "mean_absolute_difference_in_changes_between_members_as_percent_of_their_mean_size": 8.1}}}, {"quantity": "C 1s binding energy from the clean face's vacuum level, in eV", "methods_and_checks": ["Plane-wave PAW DFT in VASP 6.6.1, as the difference of total energies with and without a core hole, corrected on a surface for the hole's periodic images. Each functional takes the same structure, which r²SCAN+rVV10 in our DFT code relaxed, mostly from a learned potential's proposal. Each element's binding energies are tied to one measured line, so the functionals' agreement on their size shows little, and it's their changes between members that test them. The runs have a frozen core, and on our test molecules r²SCAN's 2p shifts of Al, Si, P and S were on average 6 to 7% larger than all-electron PySCF's, by up to 0.6 eV, and some metals' were off by as large a share or more. A small shift whose initial- and final-state parts nearly cancel can be off by a larger one. A member with unlike atoms of an element gives the sort that its note names. Unless the quantity names an element, that atom can be of another element from one member to the next, as the one that binds comes first. Outside metals each face has its own zero, its vacuum level, so a change of binding energy between faces includes that of their potentials, and spectra wouldn't show it as it stands. Members can differ in their site and coverage, and their own records have the known errors."], "members": [{"member": "NEtMe", "note": "1s of C in C3H8HfN, bonded to 2 H, N and C; its sort is unchecked against measurements", "r²SCAN": 290.84, "HSE06": 290.9, "PBEsol": 290.8}, {"member": "NMe₂", "note": "1s of C in C2H6HfN, bonded to 3 H and N; its sort is unchecked against measurements", "r²SCAN": 290.45, "HSE06": 290.5, "PBEsol": 290.41}], "agreement": {"margin": 0.1, "all methods": {"on_each_member's_sign": {"agree": 2, "disagree": 0}, "on_each_pair's_order": {"agree": 1, "disagree": 0}}, "HSE06 against r²SCAN": {"on_each_member's_sign": {"agree": 2, "disagree": 0}, "on_each_pair's_order": {"agree": 1, "disagree": 0}, "mean_difference": 0.055, "mean_absolute_difference_as_percent_of_the_mean_size": 0.0, "mean_absolute_difference_in_changes_between_members_as_percent_of_their_mean_size": 2.6}, "PBEsol against r²SCAN": {"on_each_member's_sign": {"agree": 2, "disagree": 0}, "on_each_pair's_order": {"agree": 1, "disagree": 0}, "mean_difference": -0.04, "mean_absolute_difference_as_percent_of_the_mean_size": 0.0, "mean_absolute_difference_in_changes_between_members_as_percent_of_their_mean_size": 0.0}}}, {"quantity": "shift from the substrate's own line, of a surface atom that the species has changed, in eV", "methods_and_checks": ["Plane-wave PAW DFT in VASP 6.6.1, as the difference of total energies with and without a core hole, corrected on a surface for the hole's periodic images. Each functional takes the same structure, which r²SCAN+rVV10 in our DFT code relaxed, mostly from a learned potential's proposal. Each element's binding energies are tied to one measured line, so the functionals' agreement on their size shows little, and it's their changes between members that test them. The runs have a frozen core, and on our test molecules r²SCAN's 2p shifts of Al, Si, P and S were on average 6 to 7% larger than all-electron PySCF's, by up to 0.6 eV, and some metals' were off by as large a share or more. A small shift whose initial- and final-state parts nearly cancel can be off by a larger one. A member with unlike atoms of an element gives the sort that its note names. Unless the quantity names an element, that atom can be of another element from one member to the next, as the one that binds comes first. Outside metals each face has its own zero, its vacuum level, so a change of binding energy between faces includes that of their potentials, and spectra wouldn't show it as it stands. Members can differ in their site and coverage, and their own records have the known errors."], "members": [{"member": "NEtMe", "note": "1s of surface O bonded to Hf, and to Hf of the species; its sort is unchecked against measurements", "r²SCAN": -0.38, "HSE06": -0.38, "PBEsol": -0.4}, {"member": "NMe₂", "note": "1s of surface O bonded to Hf, and to Hf of the species; its sort is unchecked against measurements", "r²SCAN": -0.87, "HSE06": -0.88, "PBEsol": -0.85}], "agreement": {"margin": 0.1, "all methods": {"on_each_member's_sign": {"agree": 2, "disagree": 0}, "on_each_pair's_order": {"agree": 1, "disagree": 0}}, "HSE06 against r²SCAN": {"on_each_member's_sign": {"agree": 2, "disagree": 0}, "on_each_pair's_order": {"agree": 1, "disagree": 0}, "mean_difference": -0.005, "mean_absolute_difference_as_percent_of_the_mean_size": 0.8, "mean_absolute_difference_in_changes_between_members_as_percent_of_their_mean_size": 2.0}, "PBEsol against r²SCAN": {"on_each_member's_sign": {"agree": 2, "disagree": 0}, "on_each_pair's_order": {"agree": 1, "disagree": 0}, "mean_difference": 0.0, "mean_absolute_difference_as_percent_of_the_mean_size": 3.2, "mean_absolute_difference_in_changes_between_members_as_percent_of_their_mean_size": 8.2}}}]}